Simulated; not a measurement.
{"formula": "Ba5Ca", "space_group": "Cmmm", "property": "plasma frequency and Fermi velocity", "method": {"name": "r²SCAN", "program": "The DFT code and BoltzTraP2 26.3.1", "known_error": "In our tests on 28 metals, its plasma frequencies missed the measured ones by 13% in the median and were mostly too high, most of all in the magnets Fe and FeSn, at 1.7 and 2.6 times the measured."}, "notes": ["BoltzTraP2 interpolated the bands from 238 irreducible k-points. The sums over the Fermi surface are at 300 K, without spin–orbit coupling. The plasma frequency is Drude's, unscreened. All electrons are taken to have one mean free path λ, which isn't calculated. Correlations that make electrons heavier are left out.", "These are the figures of the magnetic order that is given, and can change much with that order."], "caution": "The crystal's structure or ground state is in some doubt; see the notes after the results.", "values": {"plasma_frequency_eV": 1.84, "rms_fermi_velocity_1e5_m_per_s": 3.0, "resistivity_times_mean_free_path_1e-16_ohm_m2": 45.6, "lowest_plasma_frequency_eV": 1.36, "highest_plasma_frequency_eV": 2.07, "resistivity_times_mean_free_path_along_best_axis_1e-16_ohm_m2": 36.9, "resistivity_times_mean_free_path_along_worst_axis_1e-16_ohm_m2": 83.5, "spin_polarisation_of_current_percent": -11}, "structure": {"cell": {"a": 7.059, "b": 21.343, "c": 4.944}, "sites": [["Ba", "2a", 0, 0, 0], ["Ba", "4i", 0, 0.3407, 0], ["Ba", "4j", 0, 0.1645, 0.5], ["Ca", "2c", 0.5, 0, 0.5]], "relaxed_in": "r²SCAN", "starting_structure": "a calculated one from the Alexandria database"}, "ground_state": {"method": "r²SCAN", "program": "dft", "energy_above_hull_meV_per_atom": 1, "magnetic_order": "ferromagnetic", "kind_of_order_is_decided_in_this_method": false}, "notes_on_the_results": {"notes": ["The plasma frequency is 2.07 eV along a, 2.02 along c and 1.36 along b, with a root mean square of 1.84.", "The resistivity times λ is 36.9 × 10⁻¹⁶ Ω m² along c, 37.5 along a and 83.5 along b, with a harmonic mean of 45.6.", "The mean plasma frequency is 1.23 eV for the majority spin and 1.37 eV for the minority spin, which add in squares. In these sums the two spins have 0.34 and 0.55 states per eV and atom, with root-mean-square velocities of 3.24 and 2.84 × 10⁵ m/s. With one relaxation time, the current's spin polarisation is 11%, in favour of the minority spin.", "The remaining notes are on the crystal's structure and ground state.", "The magnetic order is undecided, since the lowest states are too close to rank with confidence. DFT often gives a metal weak moments that the real one lacks, so this one's may not be real."]}, "run_times": {"this_property": ["r²SCAN single point with band energies, 5 runs (6 atoms, 240 k-points, spin-polarised): from 23 s (bands at 51 k-points) to 40 s (bands at 320 k-points) on 16 vCPUs, summing to 2.5 min.", "BoltzTraP2, band interpolation and Boltzmann transport, 3 runs (6 atoms): from 3 s (13 bands, 51 irreducible k-points) to 3 s (14 bands, 238 irreducible k-points) on 4 vCPUs (Intel Xeon), summing to 9 s.", "Together these used 41 vCPU-minutes."]}}